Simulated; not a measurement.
{"fragment": "CH3CH2CH", "formula": "C3H6", "face": "ZrSi₂(021)", "about": "Part of a network of reactions for the thermal atomic layer deposition of ZrSi2 on itself. The slab was cut from the crystal at rev-vdW-DF2's lattice (a = 3.698, b = 14.789, c = 3.674 Å), and is 8.9 Å thick, with its lowest 56% of atoms held and Si outermost. In rev-vdW-DF2 it had the lowest surface energy, by only 2.8%, of 36 endings of 9 low-index faces that aren't polar, each in its smallest cell, at chemical potentials midway between those of the film's equilibria with its two neighbouring solids. In rev-vdW-DF2's tests of this slab with Cl, CO and an adatom, a finer k-mesh than the energies' moved an energy of adsorption by up to 0.02 eV (1.3%), a wider cell (where the site was the same) by 0.03 eV (2.3%), and more held layers by 0.10 eV (7.1%), where the percentages are of those energies' mean size. By rev-vdW-DF2's static energies this ending would take up more Si even at the film's Si-poor limit, so a lone fragment here binds to a face that would probably be partly covered.", "method": "Plane-wave PAW DFT. rev-vdW-DF2 made the structures and vibrations, from starts that learned potentials proposed, and r²SCAN+rVV10, optB88-vdW and RPBE are single points on those structures. optB88-vdW is close kin to rev-vdW-DF2, so their agreement shows little, and RPBE has no dispersion, so it binds large fragments too weakly. A star marks what is adsorbed. Each fragment is alone in its cell on a clean face, where a film that grows is crowded and rough. Energies are electronic, with no zero-point energy unless they say so. The slab is Zr18Si36, with its lowest 30 atoms held, in a cell of 0.92 nm² by 25 Å, with a dipole correction. Its k-mesh is 2×2 shifted for structures and 3×3 for energies, which are extrapolated from a Gaussian smearing of 0.2 eV. Each energy had a search for lower electronic states. rev-vdW-DF2's also tested for a magnet, and the other methods have spin only where it found one. Free molecules and solids were relaxed in rev-vdW-DF2 too, in cells and meshes of their own, and each method has one cutoff for them and the slab. Atoms count as bonded within 1.22 times the sum of their covalent radii plus 0.1 Å, and hollows of different stacking aren't told apart. Wavenumbers are with the slab held still, so by the reduced mass the stretch of a bond to one of its atoms is too low, by up to about half where that atom is much the lighter.", "search": "The learned potential PET-MAD relaxed 112 starts, which were made by docking it at random sites. It then tried 64 changes to the lowest. Another learned potential relaxed 144 more starts. DFT relaxed 5 of the proposed structures.", "known_errors": ["Against 9 binding energies of H, O and small molecules on Ru, Rh and Ir, derived from measurements, the mean absolute error was 0.33 eV (29% of the mean size) in rev-vdW-DF2, 0.49 (43%) in r²SCAN+rVV10, 0.33 (29%) in optB88-vdW and 0.29 (25%) in RPBE. In rev-vdW-DF2, all of them were too strong. RPBE's error is mostly that of NH₃ and two alkanes, which it binds too weakly or not at all. In rev-vdW-DF2, 7 differences between them of over 0.2 eV (0.61 on average) were 25% off, and 100% had the right sign. So rev-vdW-DF2 missed our pass mark (0.2 eV and 25%, with differences under 50% off and 85% right in sign). Trends between faces are barely tested. No measured case had a halogen, a precursor or a large ligand, or was on Mo or a compound.", "A random 75 early fragments were searched again, about three times as hard and from another seed. In rev-vdW-DF2 that found a state over 0.1 eV lower (3% of a mean formation energy) in 6 of them, by at most 0.8 eV. The larger ones among them had had about 50 to 65 starts on PET-MAD, where later ones have 112."], "formation_energy_eV": {"reaction": "3 CH4(g) → CH3CH2CH* + 3 H2(g)", "rev-vdW-DF2": 1.71, "r²SCAN+rVV10": 1.91, "optB88-vdW": 1.66, "RPBE": 2.64, "range": "0.98 eV, 49% of their mean size (0.25 eV without RPBE)", "signs": "agree"}, "in_rev-vdW-DF2": {"bonded": "C to 1 Si and 1 Zr", "bonds_to_the_slab_Å": {"C1–Si(s)": [1.83], "C1–Zr(s)": [2.4]}, "own_bonds_Å": {"C1–H2": 1.1, "C1–C3": 1.52, "C3–H4": 1.11, "C3–H5": 1.1, "C3–C6": 1.53, "C6–H7": 1.1, "C6–H8": 1.1, "C6–H9": 1.1}, "bader_charge_e": -1.05, "bader_charges_e": {"C1": -1.09, "H2": 0.01, "C3": 0.07, "H4": -0.01, "H5": -0.02, "C6": 0.03, "H7": -0.01, "H8": -0.01, "H9": -0.02}, "work_function_eV": {"clean": 4.95, "with_it": 4.7}, "d_band_centre_of_the_bonded_atoms_when_clean_eV": 1.3, "largest_move_of_a_slab_atom_Å": 0.15, "wavenumbers_cm-1": "45 73 109 188 212 281 437 519 666 773 889 983 1024 1053 1186 1253 1288 1350 1418 1436 1443 2898 2922 2925 2938 2993 3001", "poses_and_their_eV_above_it_on_the_structures_mesh": [["C to 1 Si and 1 Zr", 0.0], ["C to 1 Si and 1 Zr", 0.03], ["C to 1 Si and 2 Zr; H to 1 Zr (×2); C to 1 Zr", 0.08], ["C to 1 Si and 2 Zr; H to 1 Zr", 0.2]], "structure_Å": "C1 0.00 0.00 0.87; H2 -0.66 -0.82 1.21; C3 0.47 0.89 2.01; H4 -0.41 1.34 2.50; H5 1.06 1.73 1.62; C6 1.29 0.12 3.05; H7 0.72 -0.73 3.45; H8 1.58 0.77 3.89; H9 2.21 -0.28 2.59; Zr(s) -1.22 0.95 -0.97; Si(s) 1.10 -0.59 -0.48"}, "run_times": ["a search for a fragment's poses with the learned potential PET-MAD (63 atoms): 327 s on 16 vCPUs (Intel Xeon).", "relaxations with a learned potential, and not DFT (63 atoms): 16 s on one shared H100.", "rev-vdW-DF2 relaxation of a slab, 6 runs (54 to 63 atoms): 18 to 367 s each on 16 vCPUs (AMD EPYC, Intel Xeon).", "rev-vdW-DF2 single point on a slab, with a search for lower electronic states, 3 runs (54 to 63 atoms): 11 to 244 s each on 16 vCPUs (AMD EPYC, Intel Xeon).", "r²SCAN+rVV10 single point on a slab, with a search for lower electronic states, 2 runs (54 to 63 atoms): 76 to 105 s each on 16 vCPUs (AMD EPYC, Intel Xeon).", "optB88-vdW single point on a slab, with a search for lower electronic states, 2 runs (54 to 63 atoms): 41 to 50 s each on 16 vCPUs (Intel Xeon).", "RPBE single point on a slab, with a search for lower electronic states, 2 runs (54 to 63 atoms): 16 to 43 s each on 16 vCPUs (AMD EPYC, Intel Xeon).", "rev-vdW-DF2 force constants of an adsorbate by finite differences in the DFT code, 2 runs (63 atoms): 207 to 474 s each on 16 vCPUs (AMD EPYC, Intel Xeon)."]}